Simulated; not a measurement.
{"formula": "CeFe(PO4)2", "space_group": "P-3", "property": "relaxed structure and formation energy", "method": {"name": "r²SCAN+U (U = 1 eV on Ce and 2.5 eV on Fe)", "program": "dft", "known_error": "On oxides and halides of Ce and uranium in our tests, it missed measured formation enthalpies by 0.04 eV per atom on average."}, "notes": ["A learned potential took the relaxation's first steps, and DFT finished it. No distortion of lower symmetry was looked for, except any that an order of spins or orbitals brings, so the crystal may be unstable against one.", "The hull is built from a list of measured and predicted phases of these elements, in the same method. Most of those were relaxed by a learned potential and then loosely by DFT, which in a few left the potential's cell as it was.", "The energies of the metals with a U, and of O₂, F₂ and Cl₂, each have a shift that is fitted to measured formation enthalpies.", "A label such as O1 counts that element's sites, in the structure's order.", "The formation energy is relative to Ce's fitted energy, Fe's fitted energy, black P (measured enthalpies usually start from red P or else from white P, which lies higher) and O₂'s fitted energy.", "Its gap is called direct or indirect in the zone of the magnetic cell, which is twice as large as the crystal's primitive cell and folds its bands.", "In our tests on oxides, the gap in r²SCAN with a U missed measured ones by 0.5 eV on average, and was about as often too wide as too narrow.", "r²SCAN+U can choose the wrong magnetic order, or give one to a crystal that really has none."], "caution": "Some of these results are doubtful; see the notes after them.", "values": {"formation_energy_eV_per_atom": -2.744, "energy_above_hull_meV_per_atom": 42, "band_gap_eV": 1.15, "gap_is_direct": true, "least_direct_gap_eV": 1.15, "density_g_per_cm3": 4.38, "volume_Å3_per_atom": 12.2, "magnetic_order": "antiferromagnetic", "kind_of_order_is_decided_in_this_method": true, "net_moment_μB_per_formula_unit": 0.0, "dimensions_of_bonding": 3, "is_polar": false, "nearest_neighbours_Å": {"P–O": 1.53, "Fe–O": 1.99, "Ce–O": 2.6}, "neighbours": {"Ce": "12 O (6 at 2.60 and 6 at 2.87 Å) [distorted CeO₁₂ cuboctahedron]", "Fe": "6 O at 1.99 Å [FeO₆ octahedron, angles 82 to 98°]", "P": "4 O (1 at 1.53 and 3 at 1.54 Å)", "O1": "1 P at 1.53 Å and 3 Ce at 2.87 Å", "O2": "1 P at 1.54 Å, 1 Fe at 1.99 Å (P–O–Fe 146°) and 1 Ce at 2.60 Å"}, "shortest_distances_of_other_pairs_Å": {"Ce–Fe": 3.42}, "lowest_mixture_of_other_formulas": [{"formula": "CePO4", "space_group": "P2_1/c", "share_of_atoms": 0.5, "formation_energy_eV_per_atom": -3.373, "structure_is_from": "the Materials Project"}, {"formula": "FePO4", "space_group": "P-1", "share_of_atoms": 0.5, "formation_energy_eV_per_atom": -2.197, "structure_is_from": "the Materials Project"}], "energy_above_that_mixture_meV_per_atom": 42}, "structure": {"cell": {"a": 4.97, "c": 6.841}, "sites": [["Ce", "1a", 0, 0, 0], ["Fe", "1b", 0, 0, 0.5], ["P", "2d", "1/3", "2/3", 0.2417], ["O", "2d", "1/3", "2/3", 0.0181], ["O", "6g", 0.0928, 0.3388, 0.3103]], "relaxed_in": "r²SCAN+U (U = 1 eV on Ce and 2.5 eV on Fe)", "before_relaxation": {"source": "a calculated one from the Alexandria database", "space_group": "P-3m1", "cell": {"a": 5.176, "c": 6.63}, "sites": [["Ce", "1a", 0, 0, 0], ["Fe", "1b", 0, 0, 0.5], ["P", "2d", "1/3", "2/3", 0.2197], ["O", "2d", "1/3", "2/3", 0.9881], ["O", "6i", 0.1696, 0.8304, 0.2935]]}}, "notes_on_the_results": {"notes": ["The crystal's relaxation began in space group P-3m1 with 12 atoms in the primitive cell, and didn't keep that symmetry.", "Through its 12 O, Ce shares faces with 2 Fe, and edges with 6 Ce and 6 P. Through its 6 O, Fe shares faces with 2 Ce, and corners with 6 P. Through its 4 O, P shares edges with 3 Ce, and corners with 3 Fe.", "The FePO₄ in the mixture lies 17 meV per atom below a measured form, which is in space group P3_121 (COD 1518115).", "No other structure of this formula was found to lie lower.", "Occupations of the f and d shells' natural orbitals, out of 1 for each spin, with U = 1 eV on Ce and 2.5 eV on Fe: Ce, majority 1.00, 0.03 × 2, 0.01 × 4 and minority 0.02 × 2, 0.01 × 3, 0.00 × 2; Fe, majority 1.00, 0.99 × 4 and minority 0.22 × 2, 0.09, 0.08 × 2.", "The electrons with a U may settle in several states, and this is the lowest that a search found in this cell. The orbitals with a U have less symmetry than the starting structure, and the atoms were free to follow. An order of f orbitals can distort a crystal far more here than it really does. The moment on Ce is the spin alone, without the orbital moment, which opposes the spin and is usually larger."]}, "run_times": {"relaxation_and_ground_state": ["The learned potential PET-OMat, first guess at the structure, which DFT may not use (12 atoms): 10 s on 4 vCPUs (Intel Xeon).", "r²SCAN+U single point, 12 runs: from 19 s (12 atoms, 81 k-points, spin-polarised) to 5.5 min (12 atoms, 72 k-points, spin-polarised) on 4 vCPUs, summing to 18 min.", "r²SCAN+U single point, 7 runs (spin-polarised): from 6 s (24 atoms, 18 k-points, light settings) to 2.2 min (24 atoms, 144 k-points) on 16 vCPUs, summing to 6.0 min.", "r²SCAN+U search for the lowest filling of the orbitals, 3 runs (spin-polarised, light settings): from 30 s (12 atoms, 18 k-points) to 3.0 min (24 atoms, 12 k-points) on 4 vCPUs, summing to 5.8 min.", "r²SCAN+U relaxation, 2 runs (12 atoms, spin-polarised): 53 s (81 k-points, 2 steps) and 21 min (288 k-points, 18 steps) on 4 vCPUs.", "r²SCAN+U single point with band energies (24 atoms, 144 k-points, bands at 130 k-points, spin-polarised): 14 s on one H100 GPU.", "r²SCAN+U single point with band energies (24 atoms, 144 k-points, bands at 69 k-points, spin-polarised): 57 s on 16 vCPUs (AMD EPYC).", "Together these used 4.9 vCPU-hours and 14 s of an H100."]}}